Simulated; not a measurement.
{"formula": "RbAg2F4", "space_group": "C2/c", "property": "relaxed structure and formation energy", "method": {"name": "r²SCAN", "program": "dft", "known_error": "On oxides and halides in our tests, it missed measured formation enthalpies by 0.07 eV per atom and volumes by 1% on average. Its competing phases and elements may have used any of our builds. Put on one zero, their energies agreed within 0.13 meV per atom in nine of ten, but about one magnetic run in fifty ended in another state."}, "notes": ["A learned potential took the relaxation's first steps, and DFT finished it. No distortion of lower symmetry was looked for, except any that an order of spins or orbitals brings, so the crystal may be unstable against one.", "The hull is built from a list of measured and predicted phases of these elements, in the same method. Most of those were relaxed by a learned potential and then loosely by DFT, which in a few left the potential's cell as it was.", "In our tests the cohesive energies of 22 transition metals missed by 0.4 eV per atom on average, and a compound carries its elements' errors in proportion.", "A label such as Ag1 counts that element's sites, in the structure's order.", "The formation energy is relative to bcc Rb, fcc Ag and F₂ molecules.", "Its gap is called direct or indirect in the zone of the magnetic cell, which is twice as large as the crystal's primitive cell and folds its bands.", "r²SCAN can choose the wrong magnetic order, or give one to a crystal that really has none."], "caution": "Some of these results are doubtful; see the notes after them.", "values": {"formation_energy_eV_per_atom": -1.762, "energy_above_hull_meV_per_atom": 45, "cohesive_energy_eV_per_atom": 3.19, "band_gap_eV": 0.51, "gap_is_direct": false, "least_direct_gap_eV": 0.55, "density_g_per_cm3": 5.2, "volume_Å3_per_atom": 17.22, "magnetic_order": "antiferromagnetic", "kind_of_order_is_decided_in_this_method": false, "net_moment_μB_per_formula_unit": 0.0, "dimensions_of_bonding": 3, "is_polar": false, "nearest_neighbours_Å": {"Ag–F": 2.1, "Rb–F": 2.83}, "neighbours": {"Rb": "8 F at 2.83 to 2.97 Å", "Ag1": "4 F (2 at 2.28 and 2 at 2.29 Å) and 2 Ag at 3.03 Å [AgF₄ square, angles 84 to 96°]", "Ag2": "4 F at 2.10 Å [AgF₄ square]", "F1": "2 Ag at 2.10 and 2.29 Å (119° apart) and 2 Rb at 2.84 and 2.97 Å", "F2": "2 Ag at 2.10 and 2.28 Å (113° apart) and 2 Rb at 2.83 and 2.90 Å"}, "shortest_distances_of_other_pairs_Å": {"Rb–Ag": 3.68}, "lowest_mixture_of_other_formulas": [{"formula": "RbAgF3", "space_group": "I4/mcm", "share_of_atoms": 0.714, "formation_energy_eV_per_atom": -2.067, "structure_is_from": "the Materials Project"}, {"formula": "AgF", "space_group": "P6_3/mmc", "share_of_atoms": 0.286, "formation_energy_eV_per_atom": -1.159, "structure_is_from": "our own calculations"}], "energy_above_that_mixture_meV_per_atom": 45}, "structure": {"cell": {"a": 8.715, "b": 11.734, "c": 6.057, "beta": 128.9}, "sites": [["Rb", "4e", 0, 0.38, 0.25], ["Ag", "4a", 0, 0, 0], ["Ag", "4c", 0.25, 0.25, 0], ["F", "8f", 0.1134, 0.1836, 0.5942], ["F", "8f", 0.2126, 0.4176, 0.8501]], "relaxed_in": "r²SCAN", "before_relaxation": {"source": "a calculated one from the Alexandria database", "space_group": "I4_1/a", "origin_choice": 2, "cell": {"a": 6.726, "c": 11.744}, "sites": [["Rb", "4a", 0, 0.25, 0.125], ["Ag", "8d", 0, 0, 0.5], ["F", "16f", 0.1324, 0.0235, 0.3285]]}}, "notes_on_the_results": {"notes": ["As its structure relaxed, its spins took another pattern, or gathered on other atoms, than in any order that was first compared. In most such crystals with a gap, another of our runs found a state with parallel spins that lay nearly as low, or lower. So its lead over parallel spins may not measure their coupling, and the kind of order isn't decided.", "The crystal's relaxation began in space group I4_1/a with 14 atoms in the primitive cell, and didn't keep that symmetry.", "Through its 4 F, each Ag shares corners with 4 Ag (Ag–F–Ag 113 to 119°). That count leaves out Rb.", "The AgF in the mixture lies 20 meV per atom below a measured form, which is in space group Fm-3m (COD 9008598).", "Another structure of this formula, one built by analogy in space group P2_1/m, lies 3 meV per atom above the crystal, which counts as a tie, and its volume is about 5% smaller.", "Against the structure on which the magnetic orders were first compared, the lowest one's relaxation strains the crystal by up to 8.0% and shifts atoms by up to 0.13 Å.", "Without a U, the gap in r²SCAN of a compound with moments on an open d shell can be several times too narrow."]}, "run_times": {"relaxation_and_ground_state": ["The learned potential PET-MAD, first guess at the structure, which DFT may not use (14 atoms): 13 s on 4 vCPUs (AMD EPYC).", "r²SCAN single point, 4 runs (14 atoms): from 16 s (5×5×5 k-mesh, light settings) to 28 s (128 k-points, spin-polarised, light settings) on 4 vCPUs (Intel Xeon), summing to 89 s.", "r²SCAN single point, 10 runs (spin-polarised): from 9 s (14 atoms, 5×5×5 k-mesh, light settings) to 68 s (28 atoms, 216 k-points) on 16 vCPUs, summing to 5.0 min.", "r²SCAN relaxation, 3 runs (spin-polarised): from 21 s (14 atoms, 144 k-points, 6 steps) to 2.5 min (28 atoms, 100 k-points, 14 steps) on 16 vCPUs (Intel Xeon), summing to 3.4 min.", "r²SCAN single point with band energies, 2 runs (28 atoms, 216 k-points, spin-polarised): 2.2 min (bands at 35 k-points) and 3.1 min (bands at 79 k-points) on 16 vCPUs (Intel Xeon).", "Together these used 3.8 vCPU-hours."]}}